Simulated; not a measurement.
{"formula": "LaCoAl", "space_group": "Pnma", "property": "orbital make-up of the electronic states", "method": {"name": "r²SCAN, with Löwdin's projections of the states", "program": "our DFT code", "known_error": "In our tests on 61 crystals, our DFT code and VASP agreed within 0.05 eV on a centre and 1 point on a share nine times in ten, but another choice of orbitals often changes a share by 10 to 60% of itself, and typically moves a centre by 0.1 eV, or by 0.3 for an early metal's d and 0.7 for a metal's p."}, "notes": ["Our DFT code projects the states on free atoms' orbitals, made orthogonal by Löwdin's method, and our own script averages over energy, so counts and shares are approximate.", "A shell's centre is the mean energy of the middle 80% of its filled states, over all its element's atoms, and its marks are the means around their 10% and 90% points. Its count includes its share of the bonds, so a formally empty shell has one too.", "Energies are from the Fermi level, and states are counted down to −12 eV, or −17 for La 5d and Al 3p. A shell may have gaps between its marks, so its centre is a mean and needn't be a level. Weight in a distant band can pull a mark far out, and the centre too.", "Densities of states are of both spins, and are converged to about 5%, except beside narrow peaks and in dips. Those at the Fermi level are averaged over about 0.1 eV, so beside a steep edge they take in its tail.", "The rest of the states lies in shells that aren't named, such as most elements' outer s, or in no orbital, as between the atoms. Most metals' empty p shells aren't projected on, so their neighbours' counts and shares take in part of that weight.", "The d shell of La is wide enough to take in part of the neighbours' states, so its weight in the filled states and at the Fermi level can be too high.", "The f shell of La is empty in the free atom, so its count is mixed in from other states, and its weight in the filled states and at the Fermi level depends much on the projection.", "The remaining notes are on the crystal's structure and ground state.", "r²SCAN puts the magnetic metals Cr, Fe and Co too low in energy beside many of their compounds, so one that has been made can seem unstable, most of all where that element is among its competing phases."], "caution": "The crystal's structure or ground state is in some doubt; see the notes after the results.", "values": {"filled_shells": {"La 5d": {"electrons_per_atom": 2.5, "centre_eV": -2.09, "lower_mark_eV": -5.2, "upper_mark_eV": -0.4}, "La 4f": {"electrons_per_atom": 0.2, "centre_eV": -1.17, "lower_mark_eV": -2.9, "upper_mark_eV": -0.2}, "Co 3d": {"electrons_per_atom": 8.0, "centre_eV": -1.24, "lower_mark_eV": -2.2, "upper_mark_eV": -0.5}, "Al 3p": {"electrons_per_atom": 2.1, "centre_eV": -2.6, "lower_mark_eV": -8.0, "upper_mark_eV": -0.5}}, "states_at_the_fermi_level_per_eV_per_atom": 0.68, "mean_states_per_eV_per_atom_in_ranges_from_the_fermi_level": {"−1.5 to 0 eV": 1.7, "−0.3 to 0 eV": 0.93, "0 to 0.3 eV": 0.57, "0 to 1.5 eV": 0.65}, "shares_at_the_fermi_level_percent": {"Co 3d": 39, "La 5d": 28, "Al 3p": 18, "La 4f": 4, "the rest": 11}, "states_at_the_fermi_level_per_eV_per_atom_of_its_element": {"La 5d": 0.57, "La 4f": 0.075, "Co 3d": 0.79, "Al 3p": 0.37}}, "structure": {"cell": {"a": 6.877, "b": 4.185, "c": 8.06}, "sites": [["La", "4c", 0.0423, 0.25, 0.1747], ["Co", "4c", 0.2721, 0.25, 0.8758], ["Al", "4c", 0.123, 0.25, 0.5546]], "relaxed_in": "r²SCAN", "starting_structure": "a calculated one from the Alexandria database"}, "ground_state": {"method": "r²SCAN", "program": "our DFT code", "energy_above_hull_meV_per_atom": 140, "magnetic_order": "antiferromagnetic", "kind_of_order_is_decided_in_this_method": false}, "notes_on_the_results": {"notes": ["Within 1.5 eV of the Fermi level the density of states, per eV and atom and averaged over about 0.1 eV, is highest (2.58) at −1.25 eV. It stays above half of that from −1.73 to −0.63 eV, which reaches beyond those 1.5 eV. Within 1.5 eV of the Fermi level it is lowest (0.40) at +0.45 eV.", "The remaining notes are on the crystal's structure and ground state.", "Another structure of this formula, one built by analogy with a form of CeCoAl, in space group C2/m, lies 87 meV per atom below the crystal.", "The magnetic order is undecided, since the lowest states are too close to rank with confidence. Only some starts reach its moments, and DFT often gives such a metal moments that the real one lacks, so this one's may not be real."]}, "run_times": {"this_property": ["Our DFT code, r²SCAN single point with density of states (24 atoms, 5×5×5 k-mesh, 810-point k-mesh for the density of states, spin-polarised): 3.3 min on 16 vCPUs (Intel Xeon)."]}}